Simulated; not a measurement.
{"formula": "KGe3AsP2", "space_group": "Pmc2_1", "property": "Bader charges", "method": {"name": "r²SCAN+rVV10, with Bader's analysis of the density", "program": "our DFT code", "known_error": "In our tests on over 100 crystals, our DFT code's and VASP's mean charges of an element differed by 0.01 e in the median, and by about 0.3 e at most, in perchlorates, where our DFT code's match a calculation with all the electrons."}, "notes": ["Sites are numbered by element in the order of the structure's list, and are given only where an element's atoms differ by 0.05 e or more.", "A Bader charge is not an oxidation state: in a salt it's usually smaller, and in an alloy it also counts how the atoms share the space.", "Our own script averages the atoms' charges, and gives any maximum of the density on a bond between two like atoms of a non-metal or metalloid to those atoms.", "The remaining notes are on the crystal's structure and ground state.", "The gap in r²SCAN+rVV10 is typically 20 to 30% too narrow, by our tests."], "values": {"mean_charges_e": {"K": 0.8, "Ge": 0.41, "As": -0.52, "P": -0.76}, "charges_of_unlike_sites_e": {"Ge1": 0.23, "Ge2": 0.35, "Ge3": 0.66, "P1": -0.7, "P2": -0.82}, "mean_basin_volumes_Å3": {"K": 23.0, "Ge": 21.3, "As": 28.9, "P": 30.8}}, "structure": {"cell": {"a": 3.693, "b": 9.138, "c": 10.583}, "sites": [["K", "2a", 0, 0.1024, 0], ["Ge", "2a", 0, 0.2479, 0.291], ["Ge", "2a", 0, 0.486, 0.8596], ["Ge", "2b", 0.5, 0.3348, 0.5909], ["As", "2b", 0.5, 0.4192, 1.0024], ["P", "2a", 0, 0.2838, 0.721], ["P", "2b", 0.5, 0.1738, 0.4223]], "relaxed_in": "r²SCAN+rVV10", "starting_structure": "a calculated one, made by putting other elements into a structure from the Materials Project or the Crystallography Open Database and relaxing it with the learned potential PET-OMat"}, "ground_state": {"method": "r²SCAN+rVV10", "program": "our DFT code", "energy_above_hull_meV_per_atom": 14, "magnetic_order": "none"}, "run_times": {"this_property": ["Our DFT code, r²SCAN+rVV10 single point with Bader charges (14 atoms, 108 k-points): 58 s on 4 vCPUs (Intel Xeon)."]}}